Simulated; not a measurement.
{"formula": "SrScMg2", "space_group": "P4/mmm", "property": "magnetic ground state among collinear orders", "method": {"name": "r²SCAN", "program": "dft", "known_error": "On metals with no moment on V to Ni or in an f shell in our tests, it told rightly whether a magnet has a net moment or is an antiferromagnet in 4 of 7, gave moments to 7 of 18 that have no magnetic order, and made weak magnets' moments several times too large. Its competing phases and elements may have used any of our builds. Put on one zero, their energies agreed within 0.13 meV per atom in nine of ten, but about one magnetic run in fifty ended in another state."}, "notes": ["The moments are spins alone, and a site's is that within a sphere whose radius is about 0.4 of its atom's shortest bond."], "caution": "Some of these results are doubtful; see the notes after them.", "structure": {"cell": {"a": 3.823, "c": 8.03}, "sites": [["Sr", "1a", 0, 0, 0], ["Sc", "1b", 0, 0, 0.5], ["Mg", "2h", 0.5, 0.5, 0.2975]], "relaxed_in": "r²SCAN", "starting_structure": "a calculated one from the Alexandria database"}, "values": {"magnetic_order": "ferromagnetic", "kind_of_order_is_decided_in_this_method": false, "net_moment_μB_per_formula_unit": 0.26, "magnetisation_T": 0.026, "site_moments_μB": {"Sc": 0.18}, "spin_polarisation_at_fermi_level_percent": -9, "list_of_orders": [{"order": "parallel spins", "energy_meV_per_magnetic_atom": 0}, {"order": "spins opposed in all of the Sc–Sc pairs at 8.09 Å", "energy_meV_per_magnetic_atom": 0.0}, {"order": "no moments", "energy_meV_per_magnetic_atom": 11.1}]}, "ground_state": {"method": "r²SCAN", "program": "dft", "energy_above_hull_meV_per_atom": 87}, "notes_on_the_results": {"notes": ["By their coarse meshes of k-points, the list's energies can be several meV off.", "The polarisation is averaged over about 0.1 eV, and is negative since it favours the minority spin.", "The magnetic order is undecided, since the lowest states are too close to rank with confidence. The values are for one of them. DFT often gives a metal weak moments that the real one lacks, so this one's may not be real.", "This is the lowest state found from eight collinear starts. The list's distances and energies, per Sc, are from rougher runs with fewer k-points, on the structure relaxed from parallel spins. With the two compared states relaxed and with the full k-points, the best other state lies 0.3 meV per Sc higher."]}}